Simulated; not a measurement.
{"formula": "BaAu2SnSe4", "space_group": "I222", "property": "Bader charges", "method": {"name": "r²SCAN+rVV10, with Bader's analysis of the density", "program": "our DFT code", "known_error": "In our tests on over 100 crystals, our DFT code's and VASP's mean charges of an element differed by 0.01 e in the median, and by about 0.3 e at most, in perchlorates, where our DFT code's match a calculation with all the electrons."}, "notes": ["A Bader charge is not an oxidation state: in a salt it's usually smaller, and in an alloy it also counts how the atoms share the space.", "Our own script averages the atoms' charges, and gives any maximum of the density on a bond between two like atoms of a non-metal or metalloid to those atoms.", "The values leave out spin–orbit coupling."], "caution": "The crystal's structure or ground state is in some doubt; see the notes after the results.", "values": {"mean_charges_e": {"Ba": 1.53, "Au": -0.05, "Sn": 1.26, "Se": -0.67}, "mean_basin_volumes_Å3": {"Ba": 29.0, "Au": 27.4, "Sn": 20.1, "Se": 31.5}}, "structure": {"cell": {"a": 6.83, "b": 8.052, "c": 8.375}, "sites": [["Ba", "2a", 0, 0, 0], ["Au", "4j", 0, 0.5, 0.1757], ["Sn", "2c", 0, 0, 0.5], ["Se", "8k", 0.2136, 0.1829, 0.3209]], "relaxed_in": "r²SCAN+rVV10", "starting_structure": "a calculated one, made by putting other elements into a structure from the Materials Project or the Crystallography Open Database and relaxing it with the learned potential PET-OMat"}, "ground_state": {"method": "r²SCAN+rVV10", "program": "our DFT code", "energy_above_hull_meV_per_atom": 22, "magnetic_order": "none"}, "notes_on_the_results": {"notes": ["The remaining notes are on the crystal's structure and ground state.", "The crystal lies 22 meV per atom above another structure of this formula, one built by analogy with a form of BaAu₂SnS₄, in space group C222_1.", "At its size, the gap in r²SCAN+rVV10 is typically 20 to 40% too narrow, by our tests, and can be under half the real one."]}, "run_times": {"this_property": ["Our DFT code, r²SCAN+rVV10 single point with Bader charges (8 atoms, 192 k-points): 31 s on 4 vCPUs (AMD EPYC)."]}}